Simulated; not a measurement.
{"formula": "YTiMnSi2", "space_group": "I-4m2", "property": "magnetic ground state among collinear orders", "method": {"name": "r²SCAN", "program": "dft", "known_error": "On metals of V to Ni other than oxides and halides in our tests, it told rightly whether a magnet has a net moment or is an antiferromagnet in 82 of 96, made strong magnets' net moments 14% too large on average, and gave moments to 13 of 22 that have no magnetic order. Its competing phases and elements may have used any of our builds. Put on one zero, their energies agreed within 0.13 meV per atom in nine of ten, but about one magnetic run in fifty ended in another state."}, "notes": ["The moments are spins alone, and a site's is that within a sphere whose radius is about 0.4 of its atom's shortest bond.", "Moments that are too large can reverse the polarisation's sign, as they do in iron.", "In our tests r²SCAN made most magnetic metals' net moments too large, a few by over half. A weak moment can be several times too large, and even a large one may not be real."], "caution": "Some of these results are doubtful; see the notes after them.", "structure": {"cell": {"a": 3.976, "c": 11.021}, "sites": [["Y", "2a", 0, 0, 0], ["Ti", "2c", 0, 0.5, 0.25], ["Mn", "2d", 0, 0.5, 0.75], ["Si", "4e", 0, 0, 0.3914]], "relaxed_in": "r²SCAN", "starting_structure": "a calculated one from the Alexandria database"}, "values": {"magnetic_order": "ferrimagnetic", "kind_of_order_is_decided_in_this_method": true, "net_moment_μB_per_formula_unit": 1.7, "magnetisation_T": 0.23, "site_moments_μB": {"Y": -0.1, "Ti": -0.72, "Mn": 3.0, "Si": -0.04}, "spin_polarisation_at_fermi_level_percent": -37, "list_of_orders": [{"order": "parallel spins on Mn with Ti opposed", "energy_meV_per_magnetic_atom": 0}, {"order": "spins opposed in none of the Mn–Mn pairs at 3.98 Å and half at 6.19 Å", "energy_meV_per_magnetic_atom": 14.2}, {"order": "spins opposed in none of the Mn–Mn pairs at 3.98 Å and all at 6.19 Å", "energy_meV_per_magnetic_atom": 22}, {"order": "spins opposed in half of the Mn–Mn pairs at 3.98 Å and half at 6.19 Å", "energy_meV_per_magnetic_atom": 168}, {"order": "spins opposed in all of the Mn–Mn pairs at 3.98 Å and half at 6.19 Å", "energy_meV_per_magnetic_atom": 196}]}, "ground_state": {"method": "r²SCAN", "program": "dft", "energy_above_hull_meV_per_atom": 59}, "notes_on_the_results": {"notes": ["By their coarse meshes of k-points, the list's energies can be several meV off.", "The polarisation is averaged over about 0.1 eV, and is negative since it favours the minority spin.", "This is the lowest state found from six collinear starts. The list's distances and energies, per Mn, are from rougher runs with fewer k-points, on the structure relaxed from parallel spins. With the two compared states relaxed and with the full k-points, the best other state of short period whose large spins aren't parallel (spins opposed in none of the pairs at 3.98 Å and all at 6.19 Å) lies 20 meV per Mn higher. An order that turns over less often, as with two layers up and two down, or unevenly, as with one spin in four, lies closer to parallel spins, at +13.5 meV per Mn with the full k-points, but isn't counted as the best other state."]}}